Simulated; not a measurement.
{"formula": "C14H13N5O2S", "space_group": "P-1", "property": "relaxed structure and formation energy", "method": {"name": "r²SCAN+rVV10", "program": "dft", "known_error": "On molecular and organic crystals with hydrogen in our tests, none with a Hubbard U, it put 14 formation energies 0.1 eV per atom below their measured enthalpies, and made volumes 5% too small, on average. Its competing phases and elements may have used any of our builds. Put on one zero, their energies agreed within 0.13 meV per atom in nine of ten, but about one magnetic run in fifty ended in another state."}, "notes": ["The hull is built from a list of measured and predicted phases of these elements, in the same method. Most of those were relaxed by a learned potential and then loosely by DFT, which in a few left the potential's cell as it was.", "The formation energy leaves out zero-point energy, which matters with so much hydrogen.", "The cohesive energy is relative to free atoms, and not to free molecules.", "An organic compound can lie far above the hull and still keep, since its bonds change only over high barriers.", "The groups are judged by their atoms' distances, and leave out bonds to metals.", "A label such as C1 counts that element's sites, in the structure's order.", "The formation energy is relative to graphite, H₂ molecules, O₂ molecules, N₂ molecules and orthorhombic S₈.", "Our list of phases has no other structure of this formula, so none was compared."], "caution": "Some of these results are doubtful; see the notes after them.", "values": {"formation_energy_eV_per_atom": -0.021, "energy_above_hull_meV_per_atom": 316, "cohesive_energy_eV_per_atom": 4.91, "band_gap_eV": 1.56, "gap_is_direct": false, "least_direct_gap_eV": 1.58, "density_g_per_cm3": 1.54, "volume_Å3_per_atom": 9.7, "magnetic_order": "none", "covalent_groups_of_non_metals_per_formula_unit": {"C14H13N5O2S": 1}, "dimensions_of_bonding": 0, "is_polar": false, "nearest_neighbours_Å": {"C–H": 1.08, "O–N": 1.22, "C–N": 1.31, "N–N": 1.36, "C–C": 1.38, "C–S": 1.74}, "neighbours": {"C1, C3, C4, C6 and C12": "1 H at 1.08 Å and 2 C at 1.38 to 1.40 Å (C–C–C 105 to 121°)", "C2 and C13": "2 C at 1.39 to 1.49 Å and 1 N at 1.34 to 1.46 Å", "C5": "3 C (2 at 1.40 and 1 at 1.47 Å)", "C7 and C11": "2 N at 1.31 to 1.41 Å and 1 C at 1.38 to 1.47 Å", "C8": "2 N at 1.32 and 1.35 Å (127° apart) and 1 S at 1.74 Å", "C9": "2 H at 1.09 Å (108° apart), 1 C at 1.51 Å and 1 S at 1.81 Å (C–C–S 115°)", "C10 and C14": "3 H at 1.09 Å and 1 C at 1.49 to 1.51 Å", "H1, H2, H3, H4, H5, H6, H7, H8, H9, H10, H11, H12 and H13": "1 C at 1.08 to 1.09 Å", "O1 and O2": "1 N at 1.22 to 1.23 Å", "N1": "2 O at 1.22 and 1.23 Å (124° apart) and 1 C at 1.46 Å", "N2 and N4": "2 C at 1.31 to 1.35 Å (115 to 119° apart)", "N3": "1 N at 1.36 Å and 2 C at 1.36 and 1.41 Å", "N5": "1 C at 1.34 Å and 1 N at 1.36 Å (C–N–N 104°)", "S": "2 C at 1.74 and 1.81 Å (103° apart)"}, "lowest_mixture_of_other_formulas": [{"formula": "C", "share_of_atoms": 0.348}, {"formula": "NH4CH2O2N", "space_group": "Ibam", "share_of_atoms": 0.314, "formation_energy_eV_per_atom": -0.731, "structure_is_from": "the Materials Project"}, {"formula": "(NH4)2S", "space_group": "Fm-3m", "share_of_atoms": 0.183, "formation_energy_eV_per_atom": -0.377, "structure_is_from": "OQMD"}, {"formula": "C3H6N6", "space_group": "P2_1/c", "share_of_atoms": 0.119, "formation_energy_eV_per_atom": -0.23}, {"formula": "(NH4)2S5", "space_group": "P2_1/c", "share_of_atoms": 0.036, "formation_energy_eV_per_atom": -0.3, "structure_is_from": "the Materials Project"}], "energy_above_that_mixture_meV_per_atom": 316}, "structure": {"cell": {"a": 7.653, "b": 8.767, "c": 11.33, "alpha": 68.47, "beta": 85.52, "gamma": 73.81}, "sites": [["C", "2i", 0.0077, 0.2596, 0.351], ["C", "2i", 0.0427, 0.7934, 0.8332], ["C", "2i", 0.0821, 0.0476, 0.2097], ["C", "2i", 0.0819, 0.6868, 0.7638], ["C", "2i", 0.138, 0.1011, 0.3963], ["C", "2i", 0.1738, 0.9952, 0.3248], ["C", "2i", 0.2265, 0.0577, 0.5197], ["C", "2i", 0.253, 0.1322, 0.6907], ["C", "2i", 0.2706, 0.214, 0.9044], ["C", "2i", 0.3599, 0.5068, 0.3746], ["C", "2i", 0.421, 0.874, 0.7011], ["C", "2i", 0.4628, 0.2884, 0.2623], ["C", "2i", 0.4663, 0.3426, 0.364], ["C", "2i", 0.4653, 0.2221, 0.9074], ["H", "2i", 0.0217, 0.6606, 0.5925], ["H", "2i", 0.1063, 0.9666, 0.1542], ["H", "2i", 0.1847, 0.5667, 0.7989], ["H", "2i", 0.1827, 0.2935, 0.9525], ["H", "2i", 0.2674, 0.5816, 0.2927], ["H", "2i", 0.2725, 0.8726, 0.3599], ["H", "2i", 0.2802, 0.4841, 0.4607], ["H", "2i", 0.2567, 0.085, 0.9496], ["H", "2i", 0.3839, 0.3574, 0.1749], ["H", "2i", 0.45, 0.5811, 0.3806], ["H", "2i", 0.4754, 0.3531, 0.8674], ["H", "2i", 0.4471, 0.8506, 0.1453], ["H", "2i", 0.484, 0.8324, -0.0057], ["O", "2i", 0.1277, 0.8371, 0.0065], ["O", "2i", 0.2207, 0.5824, 1.0014], ["N", "2i", 0.1378, 0.7339, 0.9555], ["N", "2i", 0.1794, 0.17, 0.5755], ["N", "2i", 0.3519, 0.9073, 0.5795], ["N", "2i", 0.371, 0.9895, 0.7573], ["N", "2i", 0.4216, 0.7743, 0.5401], ["S", "2i", 0.1657, 0.2976, 0.7473]], "relaxed_in": "r²SCAN+rVV10", "before_relaxation": {"source": "a measured one from the Crystallography Open Database", "space_group": "P-1", "cell": {"a": 7.94, "b": 8.864, "c": 11.372, "alpha": 68.77, "beta": 85.79, "gamma": 72.21}, "sites": [["C", "2i", 0.0003, 0.2535, 0.356], ["C", "2i", 0.046, 0.7975, 0.8284], ["C", "2i", 0.0829, 0.0471, 0.2118], ["C", "2i", 0.0899, 0.6935, 0.758], ["C", "2i", 0.1352, 0.0985, 0.3985], ["C", "2i", 0.1751, 0.9955, 0.3257], ["C", "2i", 0.225, 0.0561, 0.5215], ["C", "2i", 0.2501, 0.1287, 0.6935], ["C", "2i", 0.2724, 0.2145, 0.9029], ["C", "2i", 0.3397, 0.4987, 0.3839], ["C", "2i", 0.4272, 0.8737, 0.6991], ["C", "2i", 0.452, 0.2847, 0.2678], ["C", "2i", 0.453, 0.3375, 0.37], ["C", "2i", 0.4584, 0.2286, 0.8986], ["H", "2i", 0.0293, 0.6773, 0.5938], ["H", "2i", 0.1081, 0.9768, 0.1625], ["H", "2i", 0.1803, 0.5877, 0.7874], ["H", "2i", 0.2014, 0.278, 0.9548], ["H", "2i", 0.2617, 0.5669, 0.3083], ["H", "2i", 0.2656, 0.8897, 0.3543], ["H", "2i", 0.268, 0.4723, 0.4582], ["H", "2i", 0.2782, 0.0938, 0.9457], ["H", "2i", 0.3821, 0.346, 0.1914], ["H", "2i", 0.4152, 0.5626, 0.3943], ["H", "2i", 0.4545, 0.3479, 0.8584], ["H", "2i", 0.4686, 0.8368, 0.1502], ["H", "2i", 0.4903, 0.8163, 0.0153], ["O", "2i", 0.1293, 0.8402, 0.0021], ["O", "2i", 0.2285, 0.5887, 0.9952], ["N", "2i", 0.1419, 0.7387, 0.9506], ["N", "2i", 0.1735, 0.1666, 0.5782], ["N", "2i", 0.3563, 0.9083, 0.5788], ["N", "2i", 0.3719, 0.9889, 0.7573], ["N", "2i", 0.4318, 0.7769, 0.5361], ["S", "2i", 0.1593, 0.293, 0.7506]]}}, "measured": ["Measured at 120 K: a = 7.940 Å, b = 8.864 Å, c = 11.372 Å, α = 68.77°, β = 85.79° and γ = 72.21° (Insuasty et al., Acta Crystallographica C, 2006; COD 2014402). The relaxed volume is 4.3% smaller. In the measured cell, the relaxed fractional coordinates put every atom but H within 0.21 Å of its measured place, and every H within 0.37 Å. A measured place of H is often rough, above all where it was found with X-rays, which hardly see H and put it too near the atom that it is bonded to."], "notes_on_the_results": {"notes": ["DFT reaches this structure both by itself and after a learned potential has taken the relaxation's first steps. No distortion of lower symmetry was looked for, except any that an order of spins or orbitals brings, so the crystal may be unstable against one.", "The strongest bonds, judged by their lengths, form separate C₁₄H₁₃O₂N₅S groups, and the shortest contact between those is H–H at 2.31 Å. Between atoms other than H it is O–O at 2.94 Å.", "No moments survive from a start with parallel spins.", "The band gap is indirect, from a point near k = (0.4, 0.5, 0.33) to a point near k = (−0.38, 0.17, 0.25). At their nearest, the two edges' k-points lie 0.29 Å⁻¹ apart. The least direct gap lies at a point near k = (−0.37, 0.3, 0.38). Here k is in the reciprocal axes of the conventional cell.", "In our tests on crystals of molecules, so narrow a gap in r²SCAN+rVV10 was typically 25 to 40% narrower than HSE06's, which may itself be too narrow."]}, "run_times": {"relaxation_and_ground_state": ["The learned potential PET-MAD, first guess at the structure, which DFT may not use (70 atoms): 66 s on 4 vCPUs (AMD EPYC).", "r²SCAN+rVV10 single point, 2 runs (70 atoms, 18 k-points, spin-polarised): 16 to 23 s each on 16 vCPUs (AMD EPYC).", "r²SCAN+rVV10 relaxation, 4 runs (70 atoms): from 15 s (18 k-points, 2 steps) to 53 s (18 k-points, 18 steps) on 16 vCPUs (AMD EPYC), summing to 2.0 min.", "r²SCAN+rVV10 single point with band energies, 2 runs (70 atoms, 18 k-points): 27 s (bands at 53 k-points) and 30 s (bands at 95 k-points) on 16 vCPUs (AMD EPYC).", "Together these used 62 vCPU-minutes."]}}